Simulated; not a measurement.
{"formula": "Mn2Sb", "space_group": "P4/nmm", "property": "an error bar on a formation energy", "method": {"name": "BEEF-vdW's ensemble, starting from the crystal as relaxed in r²SCAN", "program": "VASP 6.6.1", "settings": {"compare": "elements"}, "run_in": "BEEF-vdW", "as_run": ["Energies in BEEF-vdW, by VASP. Each spread is one standard deviation over its ensemble of functionals, with the structures and densities held.", "The crystal was relaxed again in BEEF-vdW, from its ground state's magnetic order, and its volume fell by 6.2%."], "by_quantity": ["formation energy: BEEF-vdW, with its ensemble's spread"], "in_general": "The crystal, its elements and competing phases are relaxed in BEEF-vdW, a trained functional with an ensemble of variants (Wellendorff et al., 2012). Of our 124 nonmagnetic compounds, 65% had a measured enthalpy within one spread. BEEF-vdW's formation enthalpies were 0.18 eV per atom too shallow for insulators, 0.12 for carbides, nitrides and borides, and about right for intermetallics. The spread misses errors that all variants share, as in NiO. VASP gives the energies, their parts, forces and stresses, and ASE makes the ensemble's members from the parts. Our own scripts step the structures to their minima, take differences between phases, and work out the members' spread and shares."}, "notes": ["Energies in BEEF-vdW, by VASP. Each spread is one standard deviation over its ensemble of functionals, with the structures and densities held.", "It wasn't set against any competing phase.", "All the ensemble's functionals are GGAs, so its spread leaves out what a U or exact exchange would do to d or f electrons with moments. Our 124 test compounds had no moments."], "values": {"formation_energy_in_BEEF-vdW_in_eV_per_atom": -0.015, "spread_of_the_formation_energy_over_BEEF-vdW's_ensemble_in_eV_per_atom": 0.224}, "structure": {"origin_choice": 2, "cell": {"a": 4.169, "c": 6.505}, "sites": [["Mn", "2a", 0.75, 0.25, 0], ["Mn", "2c", 0.25, 0.25, 0.2885], ["Sb", "2c", 0.25, 0.25, 0.7204]], "relaxed_in": "r²SCAN", "starting_structure": "a measured one from the Crystallography Open Database"}, "notes_on_the_results": {"notes": ["The crystal was relaxed again in BEEF-vdW, from its ground state's magnetic order, and its volume fell by 6.2%.", "Formation energy: −0.015 eV per atom, with a spread of 0.224, from α-Mn (space group I-43m, taken as ferrimagnetic, unlike the real metal) and rhombohedral Sb (space group R-3m)."], "on_the_method": {"uncertainty_of_the_calculation": {"formation energy": "0.22 eV per atom"}}}, "run_times": {"this_calculation": ["VASP, BEEF-vdW single point, 2 runs (6 atoms, spin-polarised): 39 s (36 k-points, light settings) and 2.5 min (392 k-points) on 16 vCPUs (AMD EPYC).", "The learned potential PET-OMat, finite-difference Hessian to precondition DFT's relaxation (6 atoms): 10 s on 4 vCPUs (AMD EPYC).", "VASP, BEEF-vdW relaxation (6 atoms, 245 k-points, spin-polarised, 5 steps): 6.4 min on 16 vCPUs (Intel Xeon).", "VASP, BEEF-vdW single point with its error ensemble, 2 runs: 79 s (2 atoms, 12×12×12 k-mesh) and 1.8 min (6 atoms, 392 k-points, spin-polarised) on 16 vCPUs (AMD EPYC).", "VASP, BEEF-vdW single point with its error ensemble (29 atoms, 6×6×6 k-mesh, spin-polarised): 30 min on 32 vCPUs (AMD EPYC).", "Together these used 19 vCPU-hours."]}}